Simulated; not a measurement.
{"formula": "BaAl(BO3)F2", "space_group": "P-62c", "property": "second-order optical susceptibility", "method": {"name": "r²SCAN perturbation theory to third order, for the electrons at low frequency with the ions held", "program": "The DFT code, with our own scripts for the figures over directions", "known_error": "In our tests on 17 crystals with gaps over 1.5 eV in r²SCAN, a main entry was typically 15% from the one measured with infrared light and at worst 3 times it, in NaNO₂, and small entries were far rougher."}, "notes": ["The response has local fields but no excitons, and keeps r²SCAN's own gap, which is about 7.2 eV on its k-mesh, though a mesh can miss the band edges.", "d is half of χ⁽²⁾, in Voigt's notation with x along a and z along c. Symmetry, and Kleinman's at low frequency, gives the entries that aren't listed, and all change sign in the inverted crystal.", "A powder's d is Kurtz and Perry's root mean square over orientations, which ignores phase matching. The largest d is a size, without its sign.", "Miller's ratio is the powder's d over the cube of the mean linear susceptibility.", "The remaining notes are on the crystal's structure and ground state.", "The gap in r²SCAN is typically 20 to 30% too narrow, by our tests."], "values": {"powder_d_pm_per_V": 0.69, "largest_d_with_pump_and_harmonic_polarised_alike_pm_per_V": 1.0, "light_polarised_for_that_d": "along a", "d_pm_per_V": {"d11": 1.0}, "refractive_indices_for_light_polarised": {"across c": 1.647, "along c": 1.608}, "miller_ratio_pm_per_V": 0.149}, "structure": {"cell": {"a": 4.887, "c": 9.373}, "sites": [["Ba", "2a", 0, 0, 0], ["Al", "2c", "1/3", "2/3", 0.25], ["B", "2d", "2/3", "1/3", 0.25], ["O", "6h", 0.3829, 0.0555, 0.25], ["F", "4f", "1/3", "2/3", 0.0538]], "relaxed_in": "r²SCAN", "starting_structure": "a measured one from the Crystallography Open Database"}, "ground_state": {"method": "r²SCAN", "program": "dft", "energy_above_hull_meV_per_atom": 0, "magnetic_order": "none"}, "notes_on_the_results": {"notes": ["The remaining notes are on the crystal's structure and ground state.", "The crystal's relaxation began in space group P-6 with 16 atoms in the primitive cell, and ended within 0.03 Å of the higher symmetry of space group P-62c."]}, "run_times": {"this_property": ["r²SCAN DFPT Raman tensors and χ⁽²⁾ with their ground state (16 atoms, 32 k-points, further k-points of its own for the field's response): 25 s on 16 vCPUs (AMD EPYC)."]}}